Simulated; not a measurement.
{"formula": "CaLaIn2", "space_group": "P4/mmm", "property": "relaxed structure and formation energy", "method": {"name": "r²SCAN", "program": "dft", "known_error": "On alloys and other crystals with few anions or none in our tests, it missed measured formation enthalpies by 0.05 eV per atom and volumes by 1.5% on average. Its competing phases and elements may have used any of our builds. Put on one zero, their energies agreed within 0.13 meV per atom in nine of ten, but about one magnetic run in fifty ended in another state."}, "notes": ["A learned potential took the relaxation's first steps, and DFT finished it. No distortion of lower symmetry was looked for, except any that an order of spins or orbitals brings, so the crystal may be unstable against one.", "The hull is built from a list of measured and predicted phases of these elements, in the same method. Most of those were relaxed by a learned potential and then loosely by DFT, which in a few left the potential's cell as it was.", "The states at the Fermi level are averaged over about 0.1 eV.", "The formation energy is relative to fcc Ca, double hcp La and tetragonal In."], "values": {"formation_energy_eV_per_atom": -0.61, "energy_above_hull_meV_per_atom": 13, "cohesive_energy_eV_per_atom": 3.31, "band_gap_eV": 0.0, "states_at_fermi_level_per_eV_per_atom": 0.57, "unenhanced_sommerfeld_coefficient_mJ_per_K2_per_mol_of_atoms": 1.35, "density_g_per_cm3": 5.73, "volume_Å3_per_atom": 29.6, "magnetic_order": "none", "dimensions_of_bonding": 3, "is_polar": false, "nearest_neighbours_Å": {"Ca–In": 3.31, "La–In": 3.44}, "neighbours": {"Ca": "8 In at 3.31 Å, 4 Ca at 3.86 Å and 2 La at 3.97 Å", "La": "8 In at 3.44 Å, 4 La at 3.86 Å and 2 Ca at 3.97 Å", "In": "4 Ca at 3.31 Å and 4 La at 3.44 Å"}, "shortest_distances_of_other_pairs_Å": {"In–In": 3.74}, "lowest_mixture_of_other_formulas": [{"formula": "CaIn", "space_group": "I4/mmm", "share_of_atoms": 0.5, "formation_energy_eV_per_atom": -0.586, "structure_is_from": "the Materials Project"}, {"formula": "LaIn", "space_group": "I4/mmm", "share_of_atoms": 0.5, "formation_energy_eV_per_atom": -0.66, "structure_is_from": "our own calculations"}], "energy_above_that_mixture_meV_per_atom": 13}, "structure": {"cell": {"a": 3.862, "c": 7.937}, "sites": [["Ca", "1a", 0, 0, 0], ["La", "1b", 0, 0, 0.5], ["In", "2h", 0.5, 0.5, 0.2359]], "relaxed_in": "r²SCAN", "before_relaxation": {"source": "a calculated one from the Alexandria database", "space_group": "Pmmm", "cell": {"a": 3.813, "b": 3.919, "c": 7.964}, "sites": [["Ca", "1a", 0, 0, 0], ["La", "1c", 0, 0, 0.5], ["In", "2t", 0.5, 0.5, 0.2375]]}}, "notes_on_the_results": {"notes": ["The crystal's relaxation began in space group Pmmm with 4 atoms in the primitive cell, and ended within 0.03 Å of the higher symmetry of space group P4/mmm.", "Another structure of this formula, one built by analogy with a form of CaCeIn₂, in space group Fm-3m, lies 6 meV per atom below the crystal. That structure has a formation energy of −0.616 eV per atom and 29.7 Å³ per atom, and is listed with 4 atoms in its primitive cell. On its own mesh of k-points, that structure's gap is zero in r²SCAN.", "No lower state came from starting with parallel or opposed spins."]}, "run_times": {"relaxation_and_ground_state": ["The learned potential PET-MAD, first guess at the structure, which DFT may not use (4 atoms): 10 s on 4 vCPUs (AMD EPYC).", "r²SCAN single point, 12 runs: from 4 s (4 atoms, 300 k-points, light settings) to 28 s (8 atoms, 160 k-points, spin-polarised, light settings) on 4 vCPUs, summing to 2.0 min.", "r²SCAN relaxation (4 atoms, 320 k-points, 6 steps): 10 s on 4 vCPUs (AMD EPYC).", "r²SCAN relaxation (4 atoms, 1,728 k-points, 5 steps): 10 s on 16 vCPUs (AMD EPYC).", "r²SCAN single point with band energies (4 atoms, 384 k-points, bands at 175 k-points): 12 s on 4 vCPUs (Intel Xeon).", "Together these used 13 vCPU-minutes."]}}